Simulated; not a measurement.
{"series": "Added F atoms in amorphous In–Ga–Zn oxides in which Zn is 1/5 of the cations", "what_changes": "how much of the rest is Ga, in place of In, and the rate of cooling where the members' names differ in it", "about": "These values are gathered from the members' own records, and the series may have further members that aren't given here. A pair of members is compared in the methods that have both. The methods disagree on it if two put it in opposite orders, each by more than any stated margin, and it's otherwise too close to tell if one is within that margin. Signs are counted likewise. A percentage is null where the mean size is within the margin. Agreement between methods doesn't show that they're right.", "quantities": [{"quantity": "the mean over sites of the barrier of the lowest hop found at charge −1 (F moves to another place), in eV", "methods_and_checks": ["Plane-wave PAW DFT in our DFT code, in periodic amorphous cells of about 72 metal atoms that a learned potential quenched and r²SCAN relaxed. r²SCAN found the structures, and the hybrids are single points there. DD-PBE0 has 1/ε∞ of exact exchange, and HISS is a double range-separated hybrid. Each site is an O that was chosen at random, apart from its cell's others. \"HSE06, relaxed\" is no single point, but has each structure converged again in HSE06. At each charge DFT relaxed starting structures about the site. Where a first round of those gave a form of the wanted sort, with an even number of electrons, a learned potential proposed more. The lowest form of that sort was taken, which needn't be the lowest in the cell. Where hops were searched, it then settled, step by step, into any lower minimum that it reaches with its charge kept, either over less than 0.2 eV or, if that minimum is no hop away, by a way no higher than its lowest hop. The film wasn't annealed about it. Only the ion F⁻ was searched, between the film's atoms or in the place of an O that it pushes out. The first starts lay within about 3.5 Å of the chosen O, and were followed wherever they relaxed to. A hop moves the defect by over 1.5 Å, or changes which anions are bonded to each other. It keeps its charge all the way, and in r²SCAN has a barrier back of at least 0.15 eV. Ways on which the charge leaves for a band weren't aimed at, and don't count. A move of under 2.5 Å counts only if the ion both loses a metal and gains one. Changing places with an O was hardly searched. A hop may only cross the void that it's in, and leaving that can take several times as much, so the lowest doesn't show how mobile it is. A hop's barrier is r²SCAN's highest saddle over the start, with no zero-point energy or correction for images. Where it has several, those within 0.1 eV of that one were tested too, and some lower ones, as where its prefactor is large. Its rate adds the waiting time over any of them that lengthens the wait by a quarter or more in some method. An untested one may still be the slowest. A rate is along that one way, and counts no time in any minimum but the start. A hop's end may fall further. A single hop may be undone, so these aren't the activation energies of diffusion. A hop is a site's lowest of its sort in r²SCAN, even where the defect would sooner ionise. A site has no value where none of that sort was converged, and may have none where its search suggests a lower one, so those that have one needn't be typical. Nor has it one in a method in which the hop is shallow, with a filled level at its start or a counted saddle over the conduction edge or within 0.3 eV of it. Of a site's hops that end with the same sort of bonds among anions, only the lowest counts, and none does where a lower way was left unjoined. Two sites that lead to one form and hop count once. The methods share their sites, so they can agree on a difference that is only the sites' scatter. At 14 sites of seven such defects in two compositions, r²SCAN's search was repeated with about twice the starts and paths. Two, of F and Cl in an O's place, found lower starts and hadn't ended. Of the others' 14 lowest barriers, eight stayed within 0.05 eV, and six fell, by 3 to 23%, so a lower hop is often missed. Converged again in cells four times as large, in r²SCAN at the lower cutoff, 13 barriers moved by 0.06 eV (root mean square; 4% of their mean), and one of them by about 20%. Another, which moves 26 atoms, didn't converge there. At the same structures, 94 r²SCAN barriers, none of them O₂'s, differed in VASP by 0.05 eV (root mean square; 4% of their mean), and the oxide ion's by 9%. Against the RPA at the same structures, 131 barriers of F, Cl, N₂ and the oxide ion differed by 8% in r²SCAN, 4% in HSE06, 5% in DD-PBE0 and 14% in HISS (root mean squares, over their mean of 1.3 eV). These defects' prefactors weren't tested, and nor was the harmonic approximation. We know of no measured barrier or rate that is surely this defect's, so these values are unchecked."], "members": [{"member": "In:Ga:Zn = 3:1:1, cooled at 10 K/ps", "note": "Over 14 of 16 sites, with a standard error of about 0.08.", "r²SCAN": 0.87, "HSE06": 0.89, "DD-PBE0": 0.9, "HISS": 0.96, "HSE06, relaxed": 0.89}, {"member": "In:Ga:Zn = 2:2:1, cooled at 10 K/ps", "note": "Over 14 of 16 sites, with a standard error of about 0.13.", "r²SCAN": 0.8, "HSE06": 0.81, "DD-PBE0": 0.82, "HISS": 0.89, "HSE06, relaxed": 0.82}], "agreement": {"margin": 0.18, "all methods": {"on_each_member's_sign": {"agree": 2, "disagree": 0}, "on_each_pair's_order": {"agree": 0, "disagree": 0, "too_close_to_tell": 1}}, "HSE06 against r²SCAN": {"on_each_member's_sign": {"agree": 2, "disagree": 0}, "on_each_pair's_order": {"agree": 0, "disagree": 0, "too_close_to_tell": 1}, "mean_difference": 0.015, "mean_absolute_difference_as_percent_of_the_mean_size": 1.8, "mean_absolute_difference_in_changes_between_members_as_percent_of_their_mean_size": null}, "DD-PBE0 against r²SCAN": {"on_each_member's_sign": {"agree": 2, "disagree": 0}, "on_each_pair's_order": {"agree": 0, "disagree": 0, "too_close_to_tell": 1}, "mean_difference": 0.025, "mean_absolute_difference_as_percent_of_the_mean_size": 3.0, "mean_absolute_difference_in_changes_between_members_as_percent_of_their_mean_size": null}, "HISS against r²SCAN": {"on_each_member's_sign": {"agree": 2, "disagree": 0}, "on_each_pair's_order": {"agree": 0, "disagree": 0, "too_close_to_tell": 1}, "mean_difference": 0.09, "mean_absolute_difference_as_percent_of_the_mean_size": 10.8, "mean_absolute_difference_in_changes_between_members_as_percent_of_their_mean_size": null}, "HSE06, relaxed against r²SCAN": {"on_each_member's_sign": {"agree": 2, "disagree": 0}, "on_each_pair's_order": {"agree": 0, "disagree": 0, "too_close_to_tell": 1}, "mean_difference": 0.02, "mean_absolute_difference_as_percent_of_the_mean_size": 2.4, "mean_absolute_difference_in_changes_between_members_as_percent_of_their_mean_size": null}}}, {"quantity": "the mean over sites of log10 of the rate per second of the lowest hop found at charge −1 (F moves to another place), at 400 °C", "methods_and_checks": ["Plane-wave PAW DFT in our DFT code, in periodic amorphous cells of about 72 metal atoms that a learned potential quenched and r²SCAN relaxed. r²SCAN found the structures, and the hybrids are single points there. DD-PBE0 has 1/ε∞ of exact exchange, and HISS is a double range-separated hybrid. Each site is an O that was chosen at random, apart from its cell's others. \"HSE06, relaxed\" is no single point, but has each structure converged again in HSE06. At each charge DFT relaxed starting structures about the site. Where a first round of those gave a form of the wanted sort, with an even number of electrons, a learned potential proposed more. The lowest form of that sort was taken, which needn't be the lowest in the cell. Where hops were searched, it then settled, step by step, into any lower minimum that it reaches with its charge kept, either over less than 0.2 eV or, if that minimum is no hop away, by a way no higher than its lowest hop. The film wasn't annealed about it. Only the ion F⁻ was searched, between the film's atoms or in the place of an O that it pushes out. The first starts lay within about 3.5 Å of the chosen O, and were followed wherever they relaxed to. A hop moves the defect by over 1.5 Å, or changes which anions are bonded to each other. It keeps its charge all the way, and in r²SCAN has a barrier back of at least 0.15 eV. Ways on which the charge leaves for a band weren't aimed at, and don't count. A move of under 2.5 Å counts only if the ion both loses a metal and gains one. Changing places with an O was hardly searched. A hop may only cross the void that it's in, and leaving that can take several times as much, so the lowest doesn't show how mobile it is. A hop's barrier is r²SCAN's highest saddle over the start, with no zero-point energy or correction for images. Where it has several, those within 0.1 eV of that one were tested too, and some lower ones, as where its prefactor is large. Its rate adds the waiting time over any of them that lengthens the wait by a quarter or more in some method. An untested one may still be the slowest. A rate is along that one way, and counts no time in any minimum but the start. A hop's end may fall further. A single hop may be undone, so these aren't the activation energies of diffusion. A hop is a site's lowest of its sort in r²SCAN, even where the defect would sooner ionise. A site has no value where none of that sort was converged, and may have none where its search suggests a lower one, so those that have one needn't be typical. Nor has it one in a method in which the hop is shallow, with a filled level at its start or a counted saddle over the conduction edge or within 0.3 eV of it. Of a site's hops that end with the same sort of bonds among anions, only the lowest counts, and none does where a lower way was left unjoined. Rates are from harmonic transition-state theory with quantum modes and no thermal expansion, times Skodje and Truhlar's tunnelling factor for a parabolic barrier. A prefactor is one saddle's rate divided by exp(−barrier/kT), so it includes the zero-point energy, which the barrier leaves out. Every method's rate has r²SCAN's prefactor, in which any other mode within 15 cm⁻¹ of zero counts as 15. Two sites that lead to one form and hop count once. The methods share their sites, so they can agree on a difference that is only the sites' scatter. At 14 sites of seven such defects in two compositions, r²SCAN's search was repeated with about twice the starts and paths. Two, of F and Cl in an O's place, found lower starts and hadn't ended. Of the others' 14 lowest barriers, eight stayed within 0.05 eV, and six fell, by 3 to 23%, so a lower hop is often missed. Converged again in cells four times as large, in r²SCAN at the lower cutoff, 13 barriers moved by 0.06 eV (root mean square; 4% of their mean), and one of them by about 20%. Another, which moves 26 atoms, didn't converge there. At the same structures, 94 r²SCAN barriers, none of them O₂'s, differed in VASP by 0.05 eV (root mean square; 4% of their mean), and the oxide ion's by 9%. Against the RPA at the same structures, 131 barriers of F, Cl, N₂ and the oxide ion differed by 8% in r²SCAN, 4% in HSE06, 5% in DD-PBE0 and 14% in HISS (root mean squares, over their mean of 1.3 eV). These defects' prefactors weren't tested, and nor was the harmonic approximation. We know of no measured barrier or rate that is surely this defect's, so these values are unchecked."], "members": [{"member": "In:Ga:Zn = 3:1:1, cooled at 10 K/ps", "note": "Over 14 of 16 sites, with a standard error of about 0.56.", "r²SCAN": 6.5, "HSE06": 6.3, "DD-PBE0": 6.3, "HISS": 5.8, "HSE06, relaxed": 6.4}, {"member": "In:Ga:Zn = 2:2:1, cooled at 10 K/ps", "note": "Over 13 of 16 sites, with a standard error of about 1.01.", "r²SCAN": 6.6, "HSE06": 6.6, "DD-PBE0": 6.5, "HISS": 5.9, "HSE06, relaxed": 6.6}], "agreement": {"margin": 1.43, "all methods": {"on_each_member's_sign": {"agree": 2, "disagree": 0}, "on_each_pair's_order": {"agree": 0, "disagree": 0, "too_close_to_tell": 1}}, "HSE06 against r²SCAN": {"on_each_member's_sign": {"agree": 2, "disagree": 0}, "on_each_pair's_order": {"agree": 0, "disagree": 0, "too_close_to_tell": 1}, "mean_difference": -0.1, "mean_absolute_difference_as_percent_of_the_mean_size": 1.5, "mean_absolute_difference_in_changes_between_members_as_percent_of_their_mean_size": null}, "DD-PBE0 against r²SCAN": {"on_each_member's_sign": {"agree": 2, "disagree": 0}, "on_each_pair's_order": {"agree": 0, "disagree": 0, "too_close_to_tell": 1}, "mean_difference": -0.15, "mean_absolute_difference_as_percent_of_the_mean_size": 2.3, "mean_absolute_difference_in_changes_between_members_as_percent_of_their_mean_size": null}, "HISS against r²SCAN": {"on_each_member's_sign": {"agree": 2, "disagree": 0}, "on_each_pair's_order": {"agree": 0, "disagree": 0, "too_close_to_tell": 1}, "mean_difference": -0.7, "mean_absolute_difference_as_percent_of_the_mean_size": 10.7, "mean_absolute_difference_in_changes_between_members_as_percent_of_their_mean_size": null}, "HSE06, relaxed against r²SCAN": {"on_each_member's_sign": {"agree": 2, "disagree": 0}, "on_each_pair's_order": {"agree": 0, "disagree": 0, "too_close_to_tell": 1}, "mean_difference": -0.05, "mean_absolute_difference_as_percent_of_the_mean_size": 0.8, "mean_absolute_difference_in_changes_between_members_as_percent_of_their_mean_size": null}}}, {"quantity": "the mean over sites of the formation energy at charge −1, in eV", "methods_and_checks": ["Plane-wave PAW DFT in our DFT code, in periodic amorphous cells of about 72 metal atoms that a learned potential quenched and r²SCAN relaxed. r²SCAN found the structures, and the hybrids are single points there. DD-PBE0 has 1/ε∞ of exact exchange, and HISS is a double range-separated hybrid. Each site is an O that was chosen at random, apart from its cell's others. \"HSE06, relaxed\" is no single point, but has each structure converged again in HSE06. At each charge DFT relaxed starting structures about the site. Where a first round of those gave a form of the wanted sort, with an even number of electrons, a learned potential proposed more. The lowest form of that sort was taken, which needn't be the lowest in the cell. Where hops were searched, it then settled, step by step, into any lower minimum that it reaches with its charge kept, either over less than 0.2 eV or, if that minimum is no hop away, by a way no higher than its lowest hop. The film wasn't annealed about it. Only the ion F⁻ was searched, between the film's atoms or in the place of an O that it pushes out. The first starts lay within about 3.5 Å of the chosen O, and were followed wherever they relaxed to. A formation energy has the Fermi level at the same method's conduction edge, counts F from ½F₂ at rest, and has Kumagai and Oba's correction for a charge's images. A site that has no such form, as one that traps nothing, has no value. Two sites that lead to one form count once. The methods share their sites, so they can agree on a difference that is only the sites' scatter. At 30 sites of ten such defects in three compositions, r²SCAN's search was repeated with up to twice the starts and other random shakes. Of their 55 forms, 51 kept their energy within 0.05 eV. The other four differed by 0.3 to 0.5 eV (20 to 35% of r²SCAN's mean gap), two each way, so a search can miss a lower form. In cells four times as large, relaxed again in r²SCAN at the lower cutoff and with no new search, 55 formation energies moved by 0.13 eV, and 39 levels by 0.12 (root mean squares; both about 9% of that gap). Those of charged added O, of two holes and of two trapped electrons moved by up to 0.5. At the same structures, 16 r²SCAN levels differed in VASP by 0.04 eV, and 47 formation energies by 0.08 (root mean squares; 3 and 6% of that gap). No energy or level of this defect in an amorphous film was compared with a measurement, so those and their trends with composition are unchecked. In crystals, the enthalpies of making ZnF₂ and GaF₃ from their metals' oxides and F₂, with O₂ given off, were compared with measured ones, at 298 K and with r²SCAN's harmonic modes. HSE06's were 2.5% off (0.05 eV for each F; a root mean square), within our bar of 0.2 eV, r²SCAN's and DD-PBE0's 3%, and HISS's 6%. HSE06's gap of amorphous InGaZnO₄ is 21% under measured ones, and DD-PBE0's and HISS's are 8 to 9% over."], "members": [{"member": "In:Ga:Zn = 3:1:1, cooled at 10 K/ps", "note": "Over 15 of 16 sites, with a standard error of about 0.07. Hops were searched at 16 sites, which lets a form settle lower.", "r²SCAN": -2.9, "HSE06": -2.85, "DD-PBE0": -3.22, "HISS": -3.53, "HSE06, relaxed": -2.88}, {"member": "In:Ga:Zn = 2:2:1, cooled at 10 K/ps", "note": "Over 15 of 16 sites, with a standard error of about 0.09. Hops were searched at 16 sites, which lets a form settle lower.", "r²SCAN": -3.29, "HSE06": -3.24, "DD-PBE0": -3.7, "HISS": -3.9, "HSE06, relaxed": -3.28}], "agreement": {"margin": 0.12, "all methods": {"on_each_member's_sign": {"agree": 2, "disagree": 0}, "on_each_pair's_order": {"agree": 1, "disagree": 0}}, "HSE06 against r²SCAN": {"on_each_member's_sign": {"agree": 2, "disagree": 0}, "on_each_pair's_order": {"agree": 1, "disagree": 0}, "mean_difference": 0.05, "mean_absolute_difference_as_percent_of_the_mean_size": 1.6, "mean_absolute_difference_in_changes_between_members_as_percent_of_their_mean_size": 0.0}, "DD-PBE0 against r²SCAN": {"on_each_member's_sign": {"agree": 2, "disagree": 0}, "on_each_pair's_order": {"agree": 1, "disagree": 0}, "mean_difference": -0.365, "mean_absolute_difference_as_percent_of_the_mean_size": 11.8, "mean_absolute_difference_in_changes_between_members_as_percent_of_their_mean_size": 23.1}, "HISS against r²SCAN": {"on_each_member's_sign": {"agree": 2, "disagree": 0}, "on_each_pair's_order": {"agree": 1, "disagree": 0}, "mean_difference": -0.62, "mean_absolute_difference_as_percent_of_the_mean_size": 20.0, "mean_absolute_difference_in_changes_between_members_as_percent_of_their_mean_size": 5.1}, "HSE06, relaxed against r²SCAN": {"on_each_member's_sign": {"agree": 2, "disagree": 0}, "on_each_pair's_order": {"agree": 1, "disagree": 0}, "mean_difference": 0.015, "mean_absolute_difference_as_percent_of_the_mean_size": 0.5, "mean_absolute_difference_in_changes_between_members_as_percent_of_their_mean_size": 2.6}}}]}